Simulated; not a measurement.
{"molecule": "MoO2Cl2(thf)", "what": "The cross section and rate for the ionisation of dichlorodioxo(tetrahydrofuran)molybdenum by electrons, with its polarisability, in the gas", "formula": "C4H8Cl2MoO3", "ligands": {"thf": "tetrahydrofuran"}, "about": "Each species is calculated as one molecule in vacuum, in its lowest form found. Molecules are chosen to fill series, and some have never been made.", "series": ["The ions of MoO2Cl2L (L neutral), in the gas"], "method": {"structure": "The lowest form found of the neutral, a singlet, from starts that the learned potential OrbMol-v2 proposed. It was relaxed in ωB97X-D3(BJ), in PySCF.", "cross_section": "The binary-encounter-Bethe (BEB) model of Kim and Rudd (Phys. Rev. A 50, 3954), a formula with no fitted constant, on the binding and kinetic energies of Hartree–Fock orbitals from PySCF 2.15.1. Those are in def2-TZVP. The level with the largest share (59%) of the orbital that ωB97X-D3(BJ)'s ion lacks is moved to ωB97M-V's vertical ionisation energy, as is any that lies above that, and the others keep Hartree–Fock's energies, which are often too deep. The rates depend strongly on those levels, so they're rougher than the peak. It's the total over all the ions that a collision gives, but leaves out excitation followed by autoionisation. Orbitals of like energies are listed together. Atoms beyond Ne have that basis uncontracted, and SBKJC core potentials, after Huo and Kim (Chem. Phys. Lett. 319, 576). Ionisation from those cores is left out.", "on_G₀W₀'s_levels": "The same sum, on ωB97X-D3(BJ)'s orbitals in that basis, with their binding energies from PySCF's G₀W₀ (density-fitted, by analytic continuation), and with no level moved. Each estimates a band of the photoelectron spectrum, without spin–orbit coupling, though beyond about 20 eV a real band often breaks up into satellites. Levels that DFT puts deeper than 40 eV only keep DFT's energies, and are marked so. A level's make-up is Löwdin's, in the free atoms' orbitals.", "dipole_and_polarisability": "ωB97M-V without its VV10 term, in PySCF, with all electrons in x2c-TZVPPall and diffuse functions. The polarisability is the electronic part alone, from the dipole in small static fields."}, "checks_against_measurements": ["On 1 measured peak cross section of a transition metal's compound, BEB on Hartree–Fock's levels is off by 0.30 Å² (2.0%), but that is too few to judge. BEB on G₀W₀'s levels is off by 9.7%.", "The rates, and the cross sections away from the peak, aren't checked.", "On 23 measured first photoelectron bands of transition metals' compounds (mostly closed shells), G₀W₀ is off by a mean of 0.25 eV (2.6%) and at most 0.7 eV, which passes the limit of 5% that was set beforehand. Their deeper levels aren't checked.", "On 16 measured polarisabilities (of hydrides, halides, three metallocenes and OsO4), ωB97M-V is off by a mean of 0.31 Å³ (3.6%), which passes the limit of 6% that was set beforehand, as do its trends. It had no case like this one, so this counts as unchecked."], "vertical_ionisation_energy_eV": {"ωB97M-V": 10.75, "PBE0-D3(BJ)": 10.38, "r²SCAN-D4": 10.0, "B2GP-PLYP-D3(BJ)": 10.76}, "Hartree–Fock_orbitals_[binding_eV,kinetic_eV,electrons]": [[12.3, 32.8, 2], [12.6, 28.8, 2], [12.7, 32.5, 2], [12.8, 41.4, 2, "moved to the ionisation energy"], [13.1, 35.7, 2], [13.5, 30.8, 2], [13.5, 58.4, 2], [13.6, 38.0, 2], [13.9, 37.2, 2], [14.3, 39.3, 4], [15.2, 38.7, 2], [15.6, 44.5, 2], [15.8, 49.7, 2], [16.0, 37.8, 2], [16.1, 45.2, 2], [16.9, 37.7, 2], [17.1, 57.0, 2], [17.3, 50.9, 2], [17.8, 39.9, 2], [19.5, 31.9, 2], [19.9, 37.7, 2], [22.7, 38.3, 2], [23.3, 40.9, 2], [27.9, 40.0, 2], [29.4, 16.2, 2], [29.5, 31.2, 2], [29.6, 24.4, 2], [34.4, 83.2, 4], [39.0, 66.4, 2], [55.9, 50.3, 6], [87.2, 33.2, 2], [306.9, 436.0, 8], [561.0, 794.6, 6]], "BEB_cross_section_Å²": {"12 eV": 0.119, "15 eV": 1.48, "20 eV": 5.94, "30 eV": 13.3, "50 eV": 20.1, "70 eV": 22.1, "100 eV": 22.1, "200 eV": 18.3, "500 eV": 11.0, "1000 eV": 6.77}, "its_peak": {"eV": 84, "Å²": 22.3}, "BEB_rate_coefficient_for_Maxwellian_electrons_m³_per_s": {"kT = 2 eV": {"value": 2.1e-16, "with_the_methods'_highest_and_lowest_ionisation_energies": [2.1e-16, 2.5e-16]}, "kT = 3 eV": {"value": 2.4e-15, "with_the_methods'_highest_and_lowest_ionisation_energies": [2.4e-15, 2.6e-15]}, "kT = 5 eV": {"value": 2e-14, "with_the_methods'_highest_and_lowest_ionisation_energies": [2e-14, 2.1e-14]}, "kT = 10 eV": {"value": 1.3e-13, "with_the_methods'_highest_and_lowest_ionisation_energies": [1.3e-13, 1.3e-13]}}, "on_G₀W₀'s_levels": {"G₀W₀_levels_[binding_eV,kinetic_eV,electrons,make-up]": [[11.1, 52.1, 2, "54% O 2p, 21% Cl 3p"], [11.4, 35.4, 2, "69% Cl 3p, 21% O 2p"], [11.4, 42.8, 2, "57% Cl 3p, 40% O 2p"], [11.6, 29.8, 2, "84% Cl 3p"], [11.8, 43.3, 4, "50% Cl 3p, 41% O 2p"], [12.4, 44.9, 2, "40% Cl 3p, 37% O 2p"], [12.6, 40.0, 2, "48% Cl 3p, 33% O 2p"], [12.7, 31.2, 2, "45% C 2p, 43% H 1s"], [13.2, 38.3, 4, "68% C 2p"], [13.8, 40.4, 2, "29% O 2p, 29% Cl 3p"], [14.1, 45.3, 4, "34% O 2p, 30% Mo 4d"], [14.4, 45.7, 2, "39% O 2p, 34% Mo 4d"], [14.8, 54.9, 2, "45% O 2p, 20% Mo 4d"], [14.9, 37.3, 2, "48% C 2p, 27% H 1s"], [15.1, 48.9, 2, "48% O 2p, 28% Mo 4d"], [15.2, 43.0, 2, "34% O 2p, 30% C 2p"], [16.4, 39.3, 2, "43% C 2p, 24% O 2p"], [17.7, 30.2, 2, "56% C 2p"], [17.9, 35.9, 2, "39% C 2p, 30% O 2p"], [20.4, 39.7, 2, "30% C 2p, 29% C 2s"], [20.8, 41.5, 2, "31% C 2s, 27% C 2p"], [24.6, 16.7, 2, "92% Cl 3s"], [24.6, 41.3, 2, "52% C 2s, 20% H 1s"], [25.0, 19.8, 2, "72% Cl 3s"], [25.4, 37.2, 2, "44% C 2s"], [28.4, 84.6, 4, "81% O 2s"], [33.0, 66.0, 2, "58% O 2s"], [49.2, 50.1, 6, "95% Mo 4p", "DFT's"], [76.1, 33.2, 2, "96% Mo 4s", "DFT's"], [280.9, 435.5, 8, "99% C 1s", "DFT's"], [524.3, 793.8, 6, "100% O 1s", "DFT's"]], "BEB_cross_section_Å²": {"12 eV": 0.225, "15 eV": 2.64, "20 eV": 8.3, "30 eV": 16.7, "50 eV": 24.0, "70 eV": 26.0, "100 eV": 25.7, "200 eV": 20.9, "500 eV": 12.5, "1000 eV": 7.64}, "its_peak": {"eV": 80, "Å²": 26.1}, "BEB_rate_coefficient_for_Maxwellian_electrons_m³_per_s": {"kT = 2 eV": 3.6e-16, "kT = 3 eV": 3.7e-15, "kT = 5 eV": 2.8e-14, "kT = 10 eV": 1.6e-13}, "agreement": "Its first level, at 11.11 eV, is 3% above ωB97M-V's vertical ionisation energy. Its peak is 17% above that on Hartree–Fock's levels, and its rate at kT = 3 eV is 52% above theirs."}, "in_ωB97M-V": {"dipole_moment_D": 5.46, "mean_polarisability_Å³": 18.2}, "atoms_in_ωB97X-D3(BJ)_Å": "Mo 0.000 0.000 0.000; O 0.407 -1.598 -0.188; O -0.591 0.082 1.548; Cl 1.800 1.382 0.257; Cl -1.928 0.547 -1.109; C 1.217 -0.503 -4.466; C 1.557 0.994 -4.283; C 0.810 1.383 -3.010; O 0.793 0.170 -2.239; C 0.498 -0.894 -3.167; H 2.129 -1.099 -4.610; H 0.567 -0.677 -5.336; H 2.638 1.132 -4.139; H 1.249 1.612 -5.139; H 1.303 2.153 -2.405; H -0.232 1.686 -3.215; H -0.596 -0.946 -3.298; H 0.851 -1.827 -2.709", "run_times": ["ωB97X-D3(BJ) relaxations of a neutral species, with its vibrations, and its single points in four functionals and with spin–orbit coupling, and its ions at that structure, its Hartree–Fock orbitals and its dipole in small fields, in PySCF (18 atoms): 1,655 s on 16 vCPUs (Intel Xeon).", "ωB97X-D3(BJ) single points of a neutral and its cation, with the neutral's Hartree–Fock orbitals and G0W0 levels, in PySCF (18 atoms): 318 s on 16 vCPUs (AMD EPYC)."]}